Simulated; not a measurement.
{"property": "adsorption energy", "adsorbate": "SiMe4", "adsorbate_name": "tetramethylsilane", "adsorbate_formula": "C4H12Si", "surface": "bare α-Al₂O₃(0001)", "series": ["Adsorption of trimethylsilyl compounds, Me3SiX, on bare α-Al₂O₃(0001), changing the group X", "Adsorption of the methylchlorosilanes on bare α-Al₂O₃(0001), changing the number of Cl", "Adsorption of the methylsilanes on bare α-Al₂O₃(0001), changing the number of methyl groups", "Adsorption of the compounds SiX4 on bare α-Al₂O₃(0001), changing the ligands", "Adsorption of SiMe4 on bare oxides, changing the oxide", "Adsorption of SiMe4 on α-Al₂O₃(0001), changing how the surface is ended"], "definition": "The energy of the slab with one adsorbate, less those of the relaxed clean slab and the free adsorbate, so that a negative one means binding. It has no zero-point, thermal or spin–orbit term.", "method": "Plane-wave PAW DFT, with a dipole correction and Gaussian smearing of 0.01 eV, extrapolated to none. r²SCAN+rVV10 relaxed the slabs at a cutoff of 570 eV with the Γ point. rev-vdW-DF2, RPBE-D3, HSE06-D3 and ωB97M-V are self-consistent single points on those structures, at 510 eV (570 for ωB97M-V). D3 is the dftd3 library's, with zero damping for RPBE and Becke–Johnson damping for HSE06. The free adsorbate is in a box, at Γ, relaxed from a conformer that the learned potential OrbMol chose. The DFT code's cutoffs are the middle of a smooth edge, and its single points have its search for lower electronic states. The slab's runs have no spin, and that with the adsorbate was tested for a magnetic state.", "slab": "The slab was cut from the bulk crystal, with 4 Al–O₃–Al layers, of which the lowest is held. Its back is bare and relaxed. Its cell has 56 Al and 84 O, and one adsorbate on one side, which is 0.73 per nm².", "search": "The learned potential PET-MAD with D3 and another learned potential proposed poses from 240 starts and 48 further moves. DFT took a few steps in 10 trials, and went on to relax 4. The search was for the whole molecule, and didn't look for its reactions, whose products may lie much lower. Starts were put in contact, so a barrier may lie between the gas and a structure here.", "known_errors": "Against 25 measured energies of small molecules on bare MgO, TiO₂ and ZnO, r²SCAN+rVV10 passed our check. It missed them by 0.12 eV on average (20% of their mean), always binding too strongly, and changes between like cases by 0.08 eV (23%). The other methods' errors in the energies were 9% in rev-vdW-DF2, 17% in RPBE-D3, 24% in HSE06-D3 and 19% in ωB97M-V. None of those adsorbates had Si, so this case counts as unchecked. In 76 adsorptions of molecules on silicon and, less often, its oxide and nitride, mostly weak ones, the mean differences from our values corrected to CCSD(T) were 8% (0.05 eV) for r²SCAN+rVV10, 10% for rev-vdW-DF2, 12% for ωB97M-V, 15% for RPBE-D3 and 17% for HSE06-D3. In 70 random cases, two searches that were at least as thorough as this one differed by over 0.05 eV in five (by up to 1.2 eV, or about 50%), and in a sixth only one of them found a minimum with the molecule whole. So a lower structure is missed in a few per cent or more. In 25 cases, 1.3 to 2 times the area moved the energy by 0.02 eV on average (1%), and 0.19 at most. In 27 cases on nine crystalline faces, a slab half as thick again moved it by 0.01 eV on average (1%) and 0.08 at most, but on rutile TiO₂(110) the thickness moved it by up to 0.3 eV (12%).", "adsorption_energy_eV": {"r²SCAN+rVV10": -0.8, "rev-vdW-DF2": -0.66, "RPBE-D3": -0.72, "HSE06-D3": -0.93, "ωB97M-V": -0.8}, "agreement": "The 5 functionals agree on the sign. They span 0.27 eV, or 34% of r²SCAN+rVV10's value.", "log10_of_the_desorption_rate_per_s": {"about": "Only an estimate, which takes the binding energy for the barrier. Its prefactor of 1e16 per second is assumed, and could be off by two or three powers of ten. Each 0.1 eV of error in the energy is about another, and r²SCAN+rVV10 mostly binds too strongly, so the true rate is probably higher, and may lie outside the range. A reaction may come first.", "150 °C": {"r²SCAN+rVV10": 6, "range_over_the_functionals": [5, 8]}, "300 °C": {"r²SCAN+rVV10": 9, "range_over_the_functionals": [8, 10]}}, "in_r²SCAN+rVV10": {"geometry": {"about": "A bond here is a distance within 0.4 Å of the sum of two covalent radii, or 0.3 Å with H, and a partial one within about 0.7 Å.", "binding": "Its C is near enough to the surface's Al for a long or partial bond.", "bonds_to_the_surface": {"adsorbate C (which had bonds to 3 H and 1 Si) to surface Al (which had bonds to 3 O)": {"ang": [2.38], "bond_index_ICOBI": [0.17]}}, "height_of_its_lowest_C_over_the_outermost_Al_and_O_ang": 2.67, "its_most_changed_bonds_free_and_adsorbed_ang": {"Si–C": [[1.873, 1.899], [1.872, 1.865], [1.873, 1.866], [1.873, 1.872]]}, "largest_move_in_the_slab_but_for_H_ang": {"Al": 0.23}, "shortest_distance_to_its_periodic_images_ang": 7.84}, "parts_of_the_energy_eV": {"straining_the_slab": 0.17, "straining_the_adsorbate": 0.11, "joining_the_two_in_those_shapes": -1.08}, "rVV10's_term_within_the_whole_eV": -0.31, "bader_charges_e": {"net_on_the_adsorbate's_atoms": 0.01, "at_its_closest_bonds_before_and_after": {"adsorbate C (which had bonds to 3 H and 1 Si)": [-0.72, -0.81], "surface Al (which had bonds to 3 O)": [2.55, 2.56]}}, "dipole_of_the_free_adsorbate_debye": 0.0, "shift_of_the_vacuum_level_on_adsorption_eV": -0.66, "structure": {"about": "In Å, from the slab's nearest atom, with z along the outward normal.", "cell_ang": [[12.576, 0.0, 0.0], [-6.288, 10.891, 0.0], [0.0, 0.0, 28.0]], "adsorbate": ["Si -0.42 1.84 3.58", "C -1.94 1.42 4.58", "H -2.17 2.21 5.30", "H -1.81 0.50 5.14", "H -2.81 1.30 3.93", "C 1.08 2.00 4.66", "H 1.28 1.08 5.22", "H 1.97 2.22 4.07", "H 0.96 2.81 5.39", "C -0.12 0.43 2.34", "H 0.08 -0.53 2.82", "H 0.77 0.76 1.79", "H -1.05 0.37 1.76", "C -0.69 3.41 2.59", "H -0.82 4.27 3.26", "H -1.59 3.30 1.98", "H 0.18 3.58 1.95"], "nearest_atoms_of_the_slab": ["Al 0.00 0.00 0.00", "O 0.67 4.07 -0.38", "O -2.19 3.59 -0.38", "O -0.27 1.64 -0.40", "O -1.28 -1.06 -0.37", "Al -0.90 4.65 -0.14", "O 1.55 -0.59 -0.37", "O -2.90 0.96 -0.35", "O 2.29 2.03 -0.35", "Al -1.78 2.06 -1.25", "Al 2.68 0.51 -1.23", "Al 0.89 2.57 -1.53", "Al -2.67 -0.52 -1.51", "O -1.17 6.30 -0.36"]}}, "orbital_levels_from_the_vacuum_eV": {"about": "A thin slab's edges differ from a thick crystal's, and may be those of either face. An empty level within 1.2 eV of the vacuum is left out.", "r²SCAN+rVV10": {"clean_slab_over_the_whole_zone": {"highest_filled": -6.63, "lowest_empty": -1.29}, "free_adsorbate": {"highest_filled": -7.26}, "with_the_adsorbate_on_the_mesh": {"highest_filled": -5.98, "shares_of_those_on_the_adsorbate": [0.0]}}, "HSE06": {"clean_slab_over_the_whole_zone": {"highest_filled": -7.37}, "free_adsorbate": {"highest_filled": -7.92}, "with_the_adsorbate_on_the_mesh": {"highest_filled": -6.72, "shares_of_those_on_the_adsorbate": [0.0]}}}, "runs_below": "They are those on the slab with its adsorbate, and any that ran out of memory. The references' had like inputs, and are left out with their warnings. The first steps were stopped after six on purpose, which the DFT code can call a failure.", "run_times": ["relaxations with a learned potential, and not DFT (157 atoms): 40 s on one shared H100.", "search for poses with the learned potential PET-MAD-S 1.6.0 and D3 (157 atoms): 2,679 s on 16 vCPUs (AMD EPYC).", "r²SCAN+rVV10 first steps from several poses in the DFT code, 3 runs (157 atoms): 321 to 459 s each on 8 vCPUs (AMD EPYC).", "r²SCAN+rVV10 relaxation, 4 runs (157 atoms): 140 to 397 s each on 8 vCPUs (AMD EPYC).", "r²SCAN+rVV10 single point (157 atoms): 244 s on 8 vCPUs (AMD EPYC).", "rev-vdW-DF2 and RPBE single points (157 atoms): 63 s on 8 vCPUs (AMD EPYC).", "HSE06 single point (157 atoms): 15 s on one H200.", "ωB97M-V single point (157 atoms): 17 s on one H200."]}